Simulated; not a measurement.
{"formula": "MgCdTe2", "space_group": "P-4m2", "property": "phonon spectrum", "method": {"name": "harmonic phonons by finite displacements in r²SCAN+rVV10", "program": "The DFT code for the forces and phonopy 4.13 for the interpolation, with our own scripts for the force constants and sums", "known_error": "In our tests of r²SCAN on insulators without moments, the highest optical frequency at Γ, without any longitudinal shift, was typically 1.3% from the measured one (91 crystals) and the entropy at 298 K 1.2% (62), with nine in ten within about 6 and 4%, but one soft polar mode was 30% too low."}, "notes": ["The force constants are from frozen waves at 7 distinct wavevectors, on a superlattice that is at least 12 Å across.", "The LO–TO splitting is from Born charges and ε∞ found by perturbation theory with r²SCAN.", "The optical frequencies at Γ are without the shift of the longitudinal modes.", "The sums over the modes are given whether or not the crystal survives to each temperature, and leave out anharmonicity and thermal expansion.", "An instability between the calculated wavevectors could be missed, as could a weak one to a uniform strain.", "The Debye temperature is that of a Debye spectrum with the same mean frequency, and can lie far from the usual one, which rests on the sound waves.", "The dispersion's lines are in the reciprocal axes of the conventional cell, and run from Γ up to the wave that doubles the primitive cell. A point with * is interpolated, which is least sure for the lowest branches, and can make a real mode imaginary. At ζ = 0 the longitudinal modes have their shift for that direction.", "The values leave out spin–orbit coupling.", "The remaining notes are on the crystal's structure and ground state.", "The gap in r²SCAN+rVV10 is typically 20 to 30% too narrow, by our tests.", "With spin–orbit coupling a gap in r²SCAN+rVV10 is usually too narrow, so it needn't be nearer the real one than the gap without."], "values": {"has_imaginary_modes": false, "highest_frequency_cm-1": 284, "optical_frequencies_at_gamma_cm-1": [43, 43, 126, 137, 142, 142, 245, 245, 260], "highest_longitudinal_frequency_at_gamma_cm-1": 284, "frequencies_at_zone_boundary_cm-1": {"R": [28, 30, 35, 38, 113, 119, 141, 143, 145, 246, 248, 265], "Z": [32, 32, 45, 45, 69, 92, 141, 141, 159, 242, 242, 283], "X": [33, 44, 51, 62, 99, 105, 140, 141, 154, 244, 249, 256], "M": [34, 42, 42, 55, 125, 129, 140, 140, 147, 232, 261, 261], "A": [44, 59, 59, 69, 117, 121, 136, 136, 154, 233, 252, 252]}, "dispersion_cm-1": {"(ζ, 0, 0)": {"ζ = 0": [0, 0, 0, 43, 44, 126, 137, 142, 153, 245, 260, 267], "ζ = 1/8*": [13, 19, 30, 44, 51, 124, 137, 142, 154, 245, 256, 266], "ζ = 1/4*": [23, 37, 46, 51, 67, 120, 137, 142, 154, 244, 251, 263], "ζ = 3/8*": [30, 45, 48, 59, 86, 113, 139, 141, 154, 244, 249, 258], "ζ = 1/2": [33, 44, 51, 62, 99, 105, 140, 141, 154, 244, 249, 256]}, "(ζ, ζ, 0)": {"ζ = 0": [0, 0, 0, 43, 44, 126, 137, 142, 153, 245, 260, 267], "ζ = 1/8*": [21, 26, 38, 51, 54, 123, 136, 142, 154, 244, 254, 265], "ζ = 1/4*": [35, 41, 49, 64, 82, 120, 134, 144, 154, 238, 251, 262], "ζ = 3/8*": [37, 44, 46, 59, 112, 123, 138, 146, 148, 233, 257, 261], "ζ = 1/2": [34, 42, 42, 55, 125, 129, 140, 140, 147, 232, 261, 261]}, "(0, 0, ζ)": {"ζ = 0": [0, 0, 0, 43, 43, 126, 142, 142, 150, 245, 245, 284], "ζ = 1/8*": [11, 11, 21, 44, 44, 122, 142, 142, 152, 244, 244, 283], "ζ = 1/4*": [21, 21, 41, 45, 45, 112, 141, 141, 156, 244, 244, 283], "ζ = 3/8*": [29, 29, 45, 45, 59, 100, 141, 141, 158, 243, 243, 283], "ζ = 1/2": [32, 32, 45, 45, 69, 92, 141, 141, 159, 242, 242, 283]}}, "density_of_states": {"bin_width_cm-1": 20, "percent_of_modes": [1, 12, 18, 5, 3, 11, 6, 20, 0, 0, 0, 3, 16, 5, 0]}, "mean_frequency_cm-1": 131, "mean_frequency_by_element_cm-1": {"Mg": 228, "Cd": 94, "Te": 100}, "debye_temperature_of_the_mean_frequency_K": 251, "widest_gap_cm-1": 73, "branch_groups": [{"branches": 9, "range_cm-1": [0, 159], "kinetic_energy_percent": {"Te": 63, "Cd": 33}}, {"branches": 3, "range_cm-1": [232, 284], "kinetic_energy_percent": {"Mg": 88, "Te": 12}}], "zero_point_energy_meV_per_atom": 24.3, "vibrational_free_energy_meV_per_atom": {"50 K": 23, "100 K": 15, "200 K": -12, "298 K": -51, "600 K": -214, "1000 K": -490}, "vibrational_entropy_J_per_K_mol_atoms": {"50 K": 8.7, "100 K": 19.0, "200 K": 33.4, "298 K": 42.7, "600 K": 59.7, "1000 K": 72.4}, "isochoric_heat_capacity_J_per_K_mol_atoms": {"50 K": 11.3, "100 K": 18.2, "200 K": 22.7, "298 K": 23.9, "600 K": 24.7, "1000 K": 24.8}, "isochoric_specific_heat_at_298_K_J_per_g_K": 0.244, "mean_on_site_force_constant_N_per_m": {"Mg": 80, "Cd": 76, "Te": 100}, "rms_displacement_along_one_axis_at_298_K_Å": {"Mg": 0.144, "Cd": 0.152, "Te": 0.131}, "rms_displacement_along_one_axis_at_0_K_Å": {"Mg": 0.064, "Cd": 0.049, "Te": 0.044}, "rms_displacement_by_axis_at_298_K_Å": {"Mg": {"c": 0.143, "perpendicular to c": 0.144}, "Cd": {"c": 0.154, "perpendicular to c": 0.15}, "Te": {"c": 0.131, "perpendicular to c": 0.131}}}, "structure": {"cell": {"a": 4.589, "c": 6.454}, "sites": [["Mg", "1a", 0, 0, 0], ["Cd", "1c", 0.5, 0.5, 0.5], ["Te", "2g", 0, 0.5, 0.2445]], "relaxed_in": "r²SCAN+rVV10", "starting_structure": "a calculated one from the Materials Project"}, "ground_state": {"method": "r²SCAN+rVV10", "program": "dft", "energy_above_hull_meV_per_atom": 3, "magnetic_order": "none"}, "notes_on_the_results": {"notes": ["The zone's boundary is listed only where a wave doubles the cell. The softest mode there has 53% of its kinetic energy on Cd and 47% on Te, and moves the atoms mostly perpendicular to c. Cd moves furthest."]}, "run_times": {"this_property": ["r²SCAN+rVV10 single point, 7 runs (4 atoms, 256 k-points): 14 to 25 s each on 4 vCPUs, summing to 2.6 min.", "r²SCAN+rVV10 single point, 21 runs: from 10 s (8 atoms, 128 k-points) to 25 s (16 atoms, 64 k-points) on 16 vCPUs (AMD EPYC), summing to 5.9 min.", "r²SCAN DFPT permittivity and Born charges with their ground state (4 atoms, 108 k-points, further k-points of its own for the field's response): 43 s on 4 vCPUs (Intel Xeon 6975P-C).", "phonopy, phonon spectrum and thermal properties from given force constants (4 atoms): 2 s on 4 vCPUs (AMD EPYC).", "phonopy, phonon density of states from given force constants (4 atoms): 2 s on 4 vCPUs (AMD EPYC).", "phonopy, phonon dispersion from given force constants (4 atoms): 2 s on 4 vCPUs (AMD EPYC).", "Together these used 1.8 vCPU-hours."]}}